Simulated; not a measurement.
{"formula": "Ba2Cu(OH)6", "space_group": "P2_1/c", "property": "phonon spectrum", "method": {"name": "harmonic phonons by finite displacements in r²SCAN", "program": "The DFT code for the forces and phonopy 4.13 for the interpolation, with our own scripts for the force constants and sums", "known_error": "In our tests of r²SCAN on magnetic insulators, mostly with a U, the highest optical frequency at Γ, without any longitudinal shift, was typically 1% from the measured one and at worst 35% (17 crystals), and the entropy, which lacks the spins' part, up to 22% too low (4)."}, "notes": ["The force constants are from frozen waves at 8 distinct wavevectors, on a superlattice that is at least 12 Å across.", "The LO–TO splitting is from Born charges and ε∞ found by perturbation theory with PBEsol+U, on the crystal as relaxed in PBEsol+U, with a U of 7 eV on Cu, so the longitudinal modes and the highest frequency are less sure than the rest.", "The optical frequencies at Γ are without the shift of the longitudinal modes.", "The sums over the modes are given whether or not the crystal survives to each temperature, and leave out anharmonicity, thermal expansion and the spins' part.", "An instability between the calculated wavevectors could be missed, as could a weak one to a uniform strain.", "The Debye temperature is that of a Debye spectrum with the same mean frequency, and can lie far from the usual one, which rests on the sound waves.", "The dispersion's lines are in the reciprocal axes of the conventional cell, and run from Γ up to the wave that doubles the primitive cell. A point with * is interpolated, which is least sure for the lowest branches, and can make a real mode imaginary. At ζ = 0 the longitudinal modes have their shift for that direction.", "Wavevectors q are in the reciprocal axes of the conventional cell.", "The remaining notes are on the crystal's structure and ground state.", "r²SCAN can choose the wrong magnetic order, or give one to a crystal that really has none."], "caution": "The crystal's structure or ground state is in some doubt; see the notes after the results.", "values": {"has_imaginary_modes": false, "highest_frequency_cm-1": 3719, "optical_frequencies_at_gamma_cm-1": [70, 73, 74, 77, 86, 87, 95, 106, 112, 113, 120, 121, 125, 134, 142, 146, 153, 157, 160, 170, 184, 194, 198, 201, 215, 217, 220, 226, 230, 248, 252, 256, 268, 270, 281, 287, 299, 310, 315, 316, 320, 328, 328, 353, 371, 442, 444, 450, 453, 455, 457, 537, 547, 585, 596, 705, 719, 729, 729, 854, 869, 875, 879, 910, 912, 928, 937, 978, 987, 991, 992, 1034, 1048, 1055, 1068, 3407, 3408, 3409, 3418, 3463, 3463, 3465, 3466, 3707, 3708, 3710, 3710], "highest_longitudinal_frequency_at_gamma_cm-1": 3719, "frequencies_at_zone_boundary_cm-1": {"q = (0, 0, 1/2)": [46, 46, 52, 52, 78, 78, 86, 86, 87, 87, 94, 94, 117, 117, 128, 128, 139, 139, 148, 148, 161, 161, 187, 187, 194, 194, 207, 207, 218, 218, 234, 234, 252, 252, 271, 271, 284, 284, 294, 294, 312, 312, 320, 320, 331, 331, 359, 359, 445, 445, 461, 461, 462, 462, 546, 546, 592, 592, 718, 718, 730, 730, 860, 860, 882, 882, 920, 920, 928, 928, 983, 983, 991, 991, 1042, 1042, 1064, 1064, 3406, 3406, 3423, 3423, 3464, 3464, 3465, 3465, 3707, 3707, 3713, 3713], "q = (1/2, 0, 1/2)": [48, 48, 59, 59, 78, 78, 86, 86, 94, 94, 99, 99, 113, 113, 120, 120, 134, 134, 156, 156, 182, 182, 183, 183, 197, 197, 207, 207, 228, 228, 234, 234, 249, 249, 264, 264, 275, 275, 302, 302, 313, 313, 324, 324, 336, 336, 358, 358, 443, 443, 448, 448, 458, 458, 554, 554, 593, 593, 715, 715, 726, 726, 860, 860, 874, 874, 922, 922, 936, 936, 983, 983, 992, 992, 1043, 1043, 1062, 1062, 3408, 3408, 3410, 3410, 3466, 3466, 3485, 3485, 3708, 3708, 3709, 3709], "q = (0, 1/2, 0)": [52, 52, 65, 65, 78, 78, 86, 86, 97, 97, 100, 100, 113, 113, 120, 120, 129, 129, 153, 153, 159, 159, 179, 179, 199, 199, 208, 208, 217, 217, 232, 232, 253, 253, 263, 263, 271, 271, 301, 301, 317, 317, 325, 325, 343, 343, 351, 351, 447, 447, 458, 458, 462, 462, 542, 542, 594, 594, 710, 710, 728, 728, 859, 859, 884, 884, 913, 913, 930, 930, 982, 982, 993, 993, 1041, 1041, 1066, 1066, 3408, 3408, 3418, 3418, 3462, 3462, 3468, 3468, 3707, 3707, 3711, 3711], "q = (1/2, 0, 0)": [56, 63, 73, 74, 74, 74, 76, 89, 90, 94, 96, 102, 106, 110, 116, 122, 135, 140, 151, 166, 171, 181, 185, 189, 195, 196, 198, 210, 220, 223, 225, 238, 250, 252, 264, 268, 269, 293, 296, 298, 312, 315, 317, 330, 337, 343, 344, 369, 433, 442, 450, 457, 460, 463, 540, 564, 582, 602, 704, 725, 726, 726, 855, 866, 871, 872, 912, 930, 935, 949, 981, 985, 986, 997, 1028, 1050, 1057, 1070, 3405, 3407, 3412, 3416, 3465, 3467, 3480, 3486, 3707, 3708, 3710, 3711], "q = (0, 1/2, 1/2)": [56, 56, 65, 65, 68, 68, 80, 80, 92, 92, 109, 109, 114, 114, 118, 118, 131, 131, 148, 148, 163, 163, 174, 174, 195, 195, 203, 203, 230, 230, 235, 235, 256, 256, 258, 258, 282, 282, 284, 284, 322, 322, 330, 330, 331, 331, 355, 355, 436, 436, 462, 462, 470, 470, 540, 540, 596, 596, 711, 711, 728, 728, 861, 861, 884, 884, 916, 916, 923, 923, 984, 984, 992, 992, 1040, 1040, 1066, 1066, 3406, 3406, 3421, 3421, 3463, 3463, 3468, 3468, 3707, 3707, 3713, 3713], "q = (1/2, 1/2, 1/2)": [59, 59, 71, 71, 77, 77, 85, 85, 92, 92, 107, 107, 116, 116, 117, 117, 134, 134, 159, 159, 173, 173, 175, 175, 204, 204, 206, 206, 225, 225, 231, 231, 255, 255, 257, 257, 283, 283, 292, 292, 312, 312, 332, 332, 335, 335, 355, 355, 441, 441, 452, 452, 460, 460, 546, 546, 597, 597, 712, 712, 725, 725, 860, 860, 878, 878, 922, 922, 923, 923, 990, 990, 990, 990, 1044, 1044, 1063, 1063, 3410, 3410, 3410, 3410, 3472, 3472, 3473, 3473, 3708, 3708, 3710, 3710], "q = (1/2, 1/2, 0)": [59, 59, 68, 68, 72, 72, 83, 83, 95, 95, 104, 104, 118, 118, 120, 120, 132, 132, 152, 152, 173, 173, 182, 182, 199, 199, 203, 203, 224, 224, 237, 237, 248, 248, 258, 258, 288, 288, 295, 295, 314, 314, 327, 327, 339, 339, 348, 348, 444, 444, 453, 453, 460, 460, 541, 541, 599, 599, 711, 711, 726, 726, 860, 860, 879, 879, 914, 914, 931, 931, 988, 988, 991, 991, 1039, 1039, 1066, 1066, 3406, 3406, 3414, 3414, 3471, 3471, 3475, 3475, 3707, 3707, 3711, 3711]}, "dispersion_cm-1": {"(ζ, 0, 0)": {"ζ = 0": [0, 0, 0, 73, 73, 74, 77, 86, 87, 95, 106, 112, 114, 119, 121, 134, 138, 143, 146, 153, 157, 170, 184, 192, 198, 201, 209, 215, 217, 220, 230, 235, 248, 256, 268, 269, 270, 287, 299, 299, 313, 315, 316, 320, 328, 328, 358, 371, 442, 446, 453, 455, 455, 457, 547, 570, 585, 596, 705, 719, 729, 729, 854, 869, 879, 879, 910, 912, 937, 945, 978, 989, 991, 992, 1035, 1048, 1055, 1068, 3407, 3409, 3411, 3418, 3463, 3465, 3466, 3497, 3707, 3708, 3710, 3713], "ζ = 1/4*": [39, 40, 53, 65, 72, 79, 84, 86, 90, 95, 97, 101, 111, 115, 125, 128, 134, 139, 149, 160, 173, 175, 186, 188, 191, 199, 200, 213, 215, 218, 230, 240, 253, 255, 268, 270, 276, 282, 293, 299, 313, 317, 318, 324, 332, 337, 350, 370, 439, 444, 452, 455, 458, 460, 543, 567, 590, 594, 704, 722, 728, 728, 855, 867, 876, 876, 908, 922, 935, 948, 981, 986, 989, 993, 1031, 1050, 1056, 1069, 3407, 3408, 3411, 3417, 3465, 3465, 3472, 3491, 3708, 3708, 3710, 3711], "ζ = 1/2": [56, 63, 73, 74, 74, 74, 76, 89, 90, 94, 96, 102, 106, 110, 116, 122, 135, 140, 151, 166, 171, 181, 185, 189, 195, 196, 198, 210, 220, 223, 225, 238, 250, 252, 264, 268, 269, 293, 296, 298, 312, 315, 317, 330, 337, 343, 344, 369, 433, 442, 450, 457, 460, 463, 540, 564, 582, 602, 704, 725, 726, 726, 855, 866, 871, 872, 912, 930, 935, 949, 981, 985, 986, 997, 1028, 1050, 1057, 1070, 3405, 3407, 3412, 3416, 3465, 3467, 3480, 3486, 3707, 3708, 3710, 3711]}, "(0, ζ, 0)": {"ζ = 0": [0, 0, 0, 70, 73, 74, 77, 86, 87, 95, 106, 112, 113, 119, 121, 125, 137, 142, 146, 157, 160, 169, 170, 184, 194, 201, 215, 217, 218, 220, 226, 230, 252, 256, 263, 268, 270, 281, 299, 302, 310, 315, 316, 324, 328, 343, 353, 371, 444, 447, 449, 453, 457, 478, 537, 550, 585, 596, 705, 720, 729, 729, 854, 869, 875, 887, 910, 914, 928, 937, 978, 987, 992, 993, 1034, 1049, 1055, 1068, 3407, 3408, 3418, 3425, 3463, 3463, 3466, 3467, 3707, 3708, 3710, 3714], "ζ = 1/4*": [28, 36, 50, 73, 75, 76, 79, 86, 88, 96, 101, 110, 113, 117, 119, 124, 131, 138, 150, 154, 160, 164, 173, 186, 189, 204, 211, 213, 216, 219, 229, 231, 254, 254, 261, 265, 271, 278, 300, 301, 314, 317, 318, 325, 338, 338, 352, 365, 446, 447, 450, 456, 458, 473, 538, 547, 588, 596, 706, 717, 728, 728, 856, 864, 880, 886, 912, 912, 926, 936, 978, 985, 993, 993, 1036, 1045, 1060, 1067, 3407, 3408, 3417, 3422, 3463, 3463, 3467, 3468, 3707, 3708, 3710, 3713], "ζ = 1/2": [52, 52, 65, 65, 78, 78, 86, 86, 97, 97, 100, 100, 113, 113, 120, 120, 129, 129, 153, 153, 159, 159, 179, 179, 199, 199, 208, 208, 217, 217, 232, 232, 253, 253, 263, 263, 271, 271, 301, 301, 317, 317, 325, 325, 343, 343, 351, 351, 447, 447, 458, 458, 462, 462, 542, 542, 594, 594, 710, 710, 728, 728, 859, 859, 884, 884, 913, 913, 930, 930, 982, 982, 993, 993, 1041, 1041, 1066, 1066, 3408, 3408, 3418, 3418, 3462, 3462, 3468, 3468, 3707, 3707, 3711, 3711]}, "(0, 0, ζ)": {"ζ = 0": [0, 0, 0, 70, 73, 74, 77, 86, 87, 95, 106, 112, 119, 120, 121, 134, 141, 146, 146, 153, 157, 166, 170, 184, 198, 201, 203, 215, 217, 220, 229, 230, 248, 256, 268, 270, 281, 287, 287, 299, 313, 315, 316, 320, 328, 328, 362, 371, 442, 444, 453, 455, 457, 479, 543, 547, 585, 596, 719, 720, 729, 729, 854, 869, 879, 887, 910, 912, 932, 937, 978, 988, 991, 992, 1040, 1048, 1055, 1068, 3407, 3409, 3418, 3431, 3463, 3464, 3465, 3466, 3707, 3708, 3710, 3719], "ζ = 1/4*": [24, 29, 42, 64, 65, 80, 81, 86, 86, 93, 102, 109, 114, 119, 123, 135, 136, 143, 148, 150, 159, 163, 177, 188, 196, 199, 202, 213, 217, 218, 232, 233, 247, 257, 268, 271, 282, 287, 290, 296, 310, 317, 319, 319, 329, 329, 359, 367, 445, 445, 452, 459, 459, 474, 544, 547, 587, 595, 718, 719, 729, 729, 856, 866, 879, 885, 912, 919, 929, 935, 979, 988, 989, 992, 1039, 1046, 1058, 1067, 3406, 3408, 3419, 3429, 3463, 3464, 3465, 3465, 3707, 3708, 3710, 3717], "ζ = 1/2": [46, 46, 52, 52, 78, 78, 86, 86, 87, 87, 94, 94, 117, 117, 128, 128, 139, 139, 148, 148, 161, 161, 187, 187, 194, 194, 207, 207, 218, 218, 234, 234, 252, 252, 271, 271, 284, 284, 294, 294, 312, 312, 320, 320, 331, 331, 359, 359, 445, 445, 461, 461, 462, 462, 546, 546, 592, 592, 718, 718, 730, 730, 860, 860, 882, 882, 920, 920, 928, 928, 983, 983, 991, 991, 1042, 1042, 1064, 1064, 3406, 3406, 3423, 3423, 3464, 3464, 3465, 3465, 3707, 3707, 3713, 3713]}}, "density_of_states": {"bin_width_cm-1": 200, "percent_of_modes": [29, 25, 11, 5, 13, 4, 0, 0, 0, 0, 0, 0, 0, 0, 0, 0, 0, 9, 4]}, "mean_frequency_cm-1": 831, "mean_frequency_by_element_cm-1": {"Ba": 98, "Cu": 201, "O": 347, "H": 1665}, "debye_temperature_of_the_mean_frequency_K": 1595, "widest_gap_cm-1": 2334, "branch_groups": [{"branches": 48, "range_cm-1": [0, 371], "kinetic_energy_percent": {"O": 62, "Ba": 25, "Cu": 10}}, {"branches": 6, "range_cm-1": [433, 479], "kinetic_energy_percent": {"O": 77, "Cu": 18}}, {"branches": 2, "range_cm-1": [537, 570], "kinetic_energy_percent": {"H": 90}}, {"branches": 2, "range_cm-1": [582, 602], "kinetic_energy_percent": {"H": 90}}, {"branches": 4, "range_cm-1": [704, 730], "kinetic_energy_percent": {"H": 98}}, {"branches": 4, "range_cm-1": [854, 887], "kinetic_energy_percent": {"H": 97}}, {"branches": 4, "range_cm-1": [907, 949], "kinetic_energy_percent": {"H": 96}}, {"branches": 4, "range_cm-1": [978, 997], "kinetic_energy_percent": {"H": 96}}, {"branches": 4, "range_cm-1": [1028, 1070], "kinetic_energy_percent": {"H": 96}}, {"branches": 4, "range_cm-1": [3404, 3431], "kinetic_energy_percent": {"H": 94}}, {"branches": 4, "range_cm-1": [3462, 3505], "kinetic_energy_percent": {"H": 94}}, {"branches": 4, "range_cm-1": [3707, 3719], "kinetic_energy_percent": {"H": 94}}], "zero_point_energy_meV_per_atom": 154.6, "vibrational_free_energy_meV_per_atom": {"50 K": 154, "100 K": 152, "200 K": 143, "298 K": 127, "600 K": 50, "1000 K": -99}, "vibrational_entropy_J_per_K_mol_atoms": {"50 K": 1.8, "100 K": 5.5, "200 K": 12.5, "298 K": 18.1, "600 K": 30.3, "1000 K": 40.7}, "isochoric_heat_capacity_J_per_K_mol_atoms": {"50 K": 3.4, "100 K": 7.6, "200 K": 12.6, "298 K": 15.4, "600 K": 19.3, "1000 K": 21.2}, "isochoric_specific_heat_at_298_K_J_per_g_K": 0.524, "mean_on_site_force_constant_N_per_m": {"Ba": 105, "Cu": 229, "O": 329, "H": 261}, "rms_displacement_along_one_axis_at_298_K_Å": {"Ba": 0.098, "Cu": 0.099, "O": 0.118, "H": 0.163}, "rms_displacement_along_one_axis_at_0_K_Å": {"Ba": 0.039, "Cu": 0.045, "O": 0.068, "H": 0.135}, "rms_displacement_by_axis_at_298_K_Å": {"Ba": {"a": 0.105, "b": 0.096, "c": 0.098}, "Cu": {"a": 0.106, "b": 0.099, "c": 0.096}, "O": {"a": 0.127, "b": 0.115, "c": 0.111}, "H": {"a": 0.172, "b": 0.162, "c": 0.155}}}, "structure": {"cell": {"a": 6.011, "b": 6.504, "c": 10.038, "beta": 124.08}, "sites": [["Ba", "4e", 0.2858, 0.0693, 0.7485], ["Cu", "2a", 0, 0, 0], ["O", "4e", 0.1389, 0.0266, 0.2279], ["O", "4e", 0.1905, 0.7383, 0.0388], ["O", "4e", 0.451, 0.2492, 0.0602], ["H", "4e", 0.2703, 0.5811, 0.7921], ["H", "4e", 0.2789, 0.7372, 0.9814], ["H", "4e", 0.3455, 0.1488, 0.4782]], "relaxed_in": "r²SCAN", "starting_structure": "a measured one from the Crystallography Open Database"}, "ground_state": {"method": "r²SCAN", "program": "dft", "energy_above_hull_meV_per_atom": 0, "magnetic_order": "antiferromagnetic", "kind_of_order_is_decided_in_this_method": false}, "notes_on_the_results": {"notes": ["The zone's boundary is listed only where a wave doubles the cell. The softest mode there has 70% of its kinetic energy on Ba, 18% on O and 11% on Cu, and moves the atoms mostly along a. Ba moves furthest.", "The forces are those of its calculated antiferromagnetic order at 0 K.", "The remaining notes are on the crystal's structure and ground state.", "The magnetic order is undecided, since the lowest states are too close to rank with confidence.", "The gap depends on the order: in r²SCAN and on the same k-points, another state, with a net moment of 1.0 μB per formula unit, has a gap that is 0.12 eV narrower.", "Without a U, the gap in r²SCAN of a compound with moments on an open d shell can be several times too narrow."]}, "run_times": {"this_property": ["r²SCAN single point, 213 runs (spin-polarised): from 22 s (30 atoms, 96 k-points) to 1.8 min (60 atoms, 48 k-points) on 16 vCPUs, summing to 3.1 h.", "PBEsol+U single point, 3 runs (30 atoms, spin-polarised): from 10 s (36 k-points) to 26 s (120 k-points) on 16 vCPUs (AMD EPYC), summing to 47 s.", "PBEsol+U search for the lowest filling of the orbitals (30 atoms, 8 k-points, spin-polarised, light settings): 15 s on 4 vCPUs (AMD EPYC).", "PBEsol+U relaxation (30 atoms, 36 k-points, spin-polarised, 7 steps): 27 s on 16 vCPUs (AMD EPYC).", "PBEsol+U single point with band energies, 2 runs (30 atoms, 120 k-points, spin-polarised): 27 s (bands at 45 k-points) and 48 s (bands at 131 k-points) on 16 vCPUs.", "PBEsol+U DFPT permittivity and Born charges with their ground state (30 atoms, 54 k-points, further k-points of its own for the field's response, spin-polarised): 66 s on 16 vCPUs (AMD EPYC).", "phonopy, phonon spectrum and thermal properties from given force constants (30 atoms): 26 s on 4 vCPUs (Intel Xeon).", "phonopy, phonon density of states from given force constants (30 atoms): 10 s on 4 vCPUs (Intel Xeon).", "phonopy, phonon dispersion from given force constants (30 atoms): 3 s on 4 vCPUs (Intel Xeon).", "Together these used 51 vCPU-hours."]}}